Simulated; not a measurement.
{"formula": "VCl3", "space_group": "P-1", "property": "magnetic ordering temperature, exchange couplings and magnons", "method": {"name": "r²SCAN+U+rVV10 (U = 1 eV on V) fit to collinear orders' energies, with a classical Monte Carlo", "program": "The DFT code and UppASD 6.0.2", "known_error": "On oxides and fluorides with a U it was mostly too low, and came within a quarter of the measured ordering temperature for 7 of 9 in our first test but only 1 of 11 in a second, where it gave 0.1 to 2 times the measured one, and it was far too high for a ferromagnetic iodide."}, "notes": ["The couplings are from the energies of collinear orders, with the relaxed crystal held. 14 runs were made, in cells of up to 32 atoms. The k-meshes have 16 to 32 points.", "The Curie–Weiss temperature is much rougher than an ordering temperature, and can have the wrong sign where couplings compete.", "A coupling's neighbours are the number of such pairs that an atom of its first site has, on average.", "With the same couplings, quantum spins S would have mean-field and Curie–Weiss temperatures (S + 1)/S times as large as these classical ones.", "With a U the couplings and magnons may still be too strong. Classical spins order too low, which can hide that in the temperature.", "The remaining notes are on the crystal's structure and ground state.", "In our tests on five chlorides and bromides, the gap in r²SCAN with a U was up to 1.5 eV too narrow.", "r²SCAN+U+rVV10 can choose the wrong magnetic order, or give one to a crystal that really has none.", "With a U, an order of the d orbitals can distort a crystal far more than it really does."], "caution": "Some of these results are doubtful; see the notes after them.", "structure": {"cell": {"a": 6.045, "b": 6.046, "c": 6.729, "alpha": 64.07, "beta": 63.37, "gamma": 61.17}, "sites": [["V", "2i", 0.1708, 0.171, 0.0005], ["Cl", "2i", 0.0661, 0.4189, 0.2364], ["Cl", "2i", 0.2229, 0.9326, 0.7671], ["Cl", "2i", 0.4251, 0.7763, 0.2366]], "relaxed_in": "r²SCAN+U+rVV10 (U = 1 eV on V)", "starting_structure": "a measured one from the Crystallography Open Database"}, "values": {"neel_temperature_K": 17, "mean_field_temperature_K": 65, "curie_weiss_temperature_K": 48, "model_keeps_the_order": true, "magnon_bandwidth_meV": 32, "fastest_magnon_speed_km_per_s": 2.4, "mean_spins_with_what_they_induce_μB": {"V": 2.0}, "chief_couplings": [{"pair": "V–V", "distance_Å": 3.49, "neighbours": 2, "spins": "parallel", "J_meV": 7.44}, {"pair": "V–V", "distance_Å": 3.56, "neighbours": 1, "spins": "opposed", "J_meV": -3.5}, {"pair": "V–V", "distance_Å": 6.05, "neighbours": 4, "spins": "opposed", "J_meV": 0.33}, {"pair": "V–V", "distance_Å": 6.15, "neighbours": 2, "spins": "parallel", "J_meV": -0.16}]}, "measured": ["The measured Weiss temperature is −30 K (quoted by McGuire, arXiv:1704.08225, 2017).", "A measured Weiss temperature is the intercept of a fit, and depends on the range that is fitted and on the crystal field as well as on the exchange.", "Measured on VCl3 (hexagonal, R-3): Curie-Weiss temperature -30.1 K."], "ground_state": {"method": "r²SCAN+U+rVV10", "program": "dft", "energy_above_hull_meV_per_atom": 0, "magnetic_order": "antiferromagnetic"}, "notes_on_the_results": {"notes": ["They are fitted to E = −Σ J e·e over pairs of unit vectors, so a positive J favours parallel spins. There are 7 couplings, out to 6.2 Å, which take in those of longer bonds. Of the couplings, 1 is too small to tell from none, and taken as none. The fit misses the energies by 0.05 meV per spin, where those energies span 18 meV per spin.", "All of one atom's couplings add up to: V +16.7 meV. In such a sum each counts as positive where it favours this order. In the model, parallel spins lie 2.2 meV per spin above this order, with the structure held.", "In the model this order is stable against every small turn, so no spiral, canting or other order lies lower.", "In one direction its order has next to no stiffness, since its layers or chains are hardly coupled or since couplings cancel, and a lone layer or chain of such spins never quite orders. So the Monte Carlo's figure is only an estimate: the temperature at which the order spreads across the finite sample that was simulated, or across one of its layers. Whether and where the real crystal orders would depend on its anisotropy and on quantum fluctuations, which are left out.", "The magnons are from linear spin-wave theory without anisotropy. The long waves' speed in the slowest direction couldn't be settled.", "The remaining notes are on the crystal's structure and ground state.", "The crystal's relaxation began in space group R-3 with 8 atoms in the primitive cell, and didn't keep that symmetry."]}, "run_times": {"this_property": ["r²SCAN+U+rVV10 single point, 14 runs (spin-polarised): from 6 s (16 atoms, 32 k-points) to 23 s (32 atoms, 16 k-points) on 16 vCPUs (AMD EPYC), summing to 3.6 min.", "UppASD, classical Heisenberg Monte Carlo temperature scan with the model's ground state and spin waves (4 spins and 18 couplings per cell, supercells of some thousands of spins): 34 s on 16 vCPUs (AMD EPYC).", "Together these used 67 vCPU-minutes."]}}